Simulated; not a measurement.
{"formula": "ZrFe2", "space_group": "Fd-3m", "property": "surface energy and work function", "of": {"face": "(1 1 0)", "termination": "half a plane of Fe, with ZrFe at 1.26 Å beneath it as cut"}, "method": {"name": "r²SCAN on a slab", "program": "dft", "known_error": "In our r²SCAN tests on four faces of Fe and Ni, work functions were 0.25 to 1.0 eV too low, and Fe's mean surface energy matched measurement; other magnets' are untested."}, "notes": ["The slab was started in the crystal's magnetic order, and no other was tried at the face.", "The surface stress is rough: in our test on one face of a metal, it went from 0.8 to 1.9 N/m with the mesh and the thickness.", "The moments are sizes, for each element's outermost atoms, however deep those lie. Each is within a sphere whose radius is about 0.4 of its atom's shortest bond, so a change in that bond at the face changes the value by that alone.", "The cut leaves half of one plane on each side, and a face that ends in a whole plane can have very different values.", "The cut breaks 39.3 Zr–Fe (2.94 Å), 16.8 Fe–Fe (2.51 Å) and 5.6 Zr–Zr (3.07 Å) bonds per nm², for the two new faces together.", "The slab is bare and stoichiometric. A learned potential (PET-OMat) chose its cut and starting positions, from which r²SCAN relaxed it. A reconstruction may have been missed, and no other thickness was tried.", "The remaining notes are on the crystal's structure and ground state.", "r²SCAN can give a metal moments that are too large, or that the real one lacks, and can choose the wrong order."], "structure": {"origin_choice": 2, "cell": {"a": 7.101}, "sites": [["Zr", "8a", 0.125, 0.125, 0.125], ["Fe", "16d", 0.5, 0.5, 0.5]], "relaxed_in": "r²SCAN", "starting_structure": "a measured one from the Crystallography Open Database", "slab": {"atoms": 30, "thickness_A": 12.6, "surface_cell": {"a": 5.02, "b": 7.1, "gamma": 90.0}}}, "values": {"surface_energy_J_per_m2": 2.51, "work_function_eV": 3.99, "tensile_surface_stress_averaged_over_directions_N_per_m": 1.5, "outer_atoms_move_out_from_slab_middle_A": {"Fe": -0.14}, "moment_within_spheres_of_topmost_atoms_μB": {"Fe": 2.94, "Zr": 0.75}, "their_moment_within_spheres_in_the_crystal_μB": {"Fe": 2.51, "Zr": 0.72}}, "ground_state": {"method": "r²SCAN", "program": "dft", "energy_above_hull_meV_per_atom": 0, "magnetic_order": "ferrimagnetic"}, "notes_on_the_results": {"notes": ["Another cut of this face gives 2.48 J/m², as the mean of its two sides.", "Another cut of this face gives 2.49 J/m², as the mean of its two sides."]}, "run_times": {"this_property": ["The learned potential PET-OMat, first guess at the structure, which DFT may not use (6 atoms): 13 s on 4 vCPUs (AMD EPYC).", "The learned potential PET-OMat, screening and relaxations of candidate slabs, 4 runs (at most 96 atoms): from 27 s (1 face) to 89 s (7 faces) on 16 vCPUs, summing to 3.1 min.", "r²SCAN relaxation in a fixed cell, 7 runs (spin-polarised, cell with vacuum): from 29 s (18 atoms, 64 k-points, 4 steps) to 7.2 min (60 atoms, 24 k-points, 5 steps) on 16 vCPUs (AMD EPYC), summing to 19 min.", "r²SCAN single point, 7 runs (spin-polarised): from 42 s (18 atoms, 121 k-points, cell with vacuum) to 6.4 min (60 atoms, 44 k-points, cell with vacuum) on 16 vCPUs, summing to 20 min.", "r²SCAN single point, 5 runs (spin-polarised): from 63 s (6 atoms, 1,936 k-points) to 4.3 min (12 atoms, 1,216 k-points) on 4 vCPUs, summing to 13 min.", "r²SCAN single point (36 atoms, 64 k-points, spin-polarised, cell with vacuum): 8 s on one H100 GPU.", "Together these used 12 vCPU-hours and 8 s of an H100.", "These runs were for 7 cuts of its faces together."]}}